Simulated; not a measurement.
{"formula": "MgZnS2", "space_group": "Cm", "property": "Seebeck coefficient against doping and temperature", "of": {"carriers": "holes"}, "method": {"name": "Boltzmann equation at a constant relaxation time, on r²SCAN's bands with spin–orbit coupling", "program": "The DFT code and BoltzTraP2 26.3.1", "known_error": "In our only tests with gaps over 1 eV in r²SCAN, on three oxides and TiCoSb, whose gaps reach 2.2 eV, it fell short of all 14 measured coefficients, typically by a third."}, "notes": ["BoltzTraP2 interpolated the bands from 317 k-points that symmetry leaves distinct, and misses further points near the edges by about 2 meV.", "Each mass is that of one parabolic band with as many holes and the same conductivity or Seebeck coefficient.", "The values without an axis are for grains of all orientations side by side. In so low a symmetry the axes are the conductivity's principal ones, which are found anew at each doping and temperature.", "While one sign of carrier conducts, the coefficient depends on how the relaxation time changes with energy, and not on its length. The second set of values has scattering in proportion to the density of states, which in doped crystals missed measurements by more, nearly always falling short, and sometimes had the wrong sign.", "Doping only moves the Fermi level in the static crystal's bands, which is crude at 10²¹ per cm³. Phonon drag and polarons are left out, and whether the crystal can be so doped or so heated isn't calculated.", "The remaining notes are on the crystal's structure and ground state.", "The gap in r²SCAN is typically 20 to 30% too narrow, by our tests."], "caution": "Some of these results are doubtful; see the notes after them.", "structure": {"cell": {"a": 12.955, "b": 3.899, "c": 6.781, "beta": 99.9}, "sites": [["Mg", "2a", 0, 0, 0], ["Mg", "2a", 0.2462, 0, 0.7398], ["Zn", "2a", 0.4947, 0, 0.4924], ["Zn", "2a", 0.7485, 0, 0.249], ["S", "2a", 0.1913, 0, 0.0678], ["S", "2a", 0.4372, 0, 0.8008], ["S", "2a", 0.6784, 0, 0.5451], ["S", "2a", 0.9322, 0, 0.3161]], "relaxed_in": "r²SCAN", "starting_structure": "a calculated one from the Alexandria database"}, "values": {"net_doping_per_cm3": [1e+18, 1e+19, 1e+20, 1e+21], "seebeck_coefficient_microvolt_per_K": {"300 K": [629, 432, 246, 96], "600 K": [732, 534, 338, 155], "900 K": [781, 583, 386, 194]}, "seebeck_coefficient_with_scattering_by_density_of_states_microvolt_per_K": {"300 K": [532, 337, 167, 62], "600 K": [659, 462, 270, 110], "900 K": [722, 524, 328, 148]}, "seebeck_coefficient_by_axis_microvolt_per_K": {"best conducting": {"300 K": [621, 424, 239, 95], "600 K": [731, 533, 338, 158], "900 K": [785, 587, 390, 200]}, "second": {"300 K": [626, 429, 242, 95], "600 K": [730, 532, 336, 157], "900 K": [783, 585, 388, 197]}, "third": {"300 K": [649, 452, 262, 97], "600 K": [737, 539, 341, 146], "900 K": [773, 575, 376, 180]}}, "conductivity_over_relaxation_time_1e18_per_ohm_m_s": {"300 K": [0.021, 0.21, 2.1, 21], "600 K": [0.021, 0.21, 2.1, 20], "900 K": [0.02, 0.2, 2.0, 19]}, "conductivity_over_relaxation_time_by_axis_1e18_per_ohm_m_s": {"best conducting": {"300 K": [0.027, 0.26, 2.6, 25], "600 K": [0.025, 0.25, 2.5, 24], "900 K": [0.024, 0.24, 2.4, 23]}, "second": {"300 K": [0.022, 0.22, 2.2, 22], "600 K": [0.021, 0.21, 2.1, 21], "900 K": [0.02, 0.2, 2.0, 19]}, "third": {"300 K": [0.015, 0.15, 1.6, 18], "600 K": [0.017, 0.17, 1.7, 16], "900 K": [0.016, 0.16, 1.5, 15]}}, "fermi_level_below_the_valence_band_top_eV": {"300 K": [-0.11, -0.05, 0.02, 0.13], "600 K": [-0.29, -0.17, -0.05, 0.1], "900 K": [-0.5, -0.32, -0.14, 0.07]}, "conductivity_mass_in_electron_masses": {"300 K": [1.3, 1.3, 1.3, 1.3], "600 K": [1.4, 1.4, 1.4, 1.4], "900 K": [1.4, 1.4, 1.4, 1.5]}, "seebeck_mass_in_electron_masses": {"300 K": [2.9, 2.9, 3.0, 3.4], "600 K": [3.2, 3.2, 3.2, 3.2], "900 K": [3.1, 3.1, 3.1, 3.0]}, "highest_power_factor_over_relaxation_time_1e10_W_per_m_K2_s": {"300 K": 20, "600 K": 49, "900 K": 72}, "doping_at_that_power_factor_per_cm3": {"300 K": 7e+20, "600 K": 1e+21, "900 K": 1e+21}, "seebeck_coefficient_at_that_power_factor_microvolt_per_K": {"300 K": 115, "600 K": 155, "900 K": 194}, "gap_of_these_bands_eV": 3.28}, "ground_state": {"method": "r²SCAN", "program": "dft", "energy_above_hull_meV_per_atom": 28, "magnetic_order": "none"}, "notes_on_the_results": {"notes": ["The bands have a gap of 3.28 eV, against a gap of 3.30 eV without spin–orbit coupling.", "Within 0.3 eV of their top, the valence bands have maxima at Γ (one valley, shared by 2 bands) and at Γ (one valley, 0.07 eV lower).", "The highest power factor is sought among the dopings of 10¹⁷ to 10²¹ per cm³ that give the coefficient the carriers' own sign, and leave the Fermi level within 0.5 eV of the gap. At 600 and 900 K it is still rising at one of those limits."]}, "run_times": {"this_property": ["r²SCAN+SOC single point with band energies, 3 runs (8 atoms, 60 k-points): from 15 s (bands at 69 k-points) to 21 s (bands at 194 k-points) on 16 vCPUs (AMD EPYC), summing to 52 s.", "BoltzTraP2, band interpolation and Boltzmann transport (8 atoms, 18 bands, 317 irreducible k-points): 8 s on 4 vCPUs (AMD EPYC).", "BoltzTraP2, band interpolation and search for valleys (8 atoms, 18 bands, 317 irreducible k-points): 4 s on 4 vCPUs (AMD EPYC).", "Together these used 15 vCPU-minutes."]}}